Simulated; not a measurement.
{"formula": "Sr2FeO3", "space_group": "Immm", "property": "effective masses", "method": {"name": "r²SCAN+U without spin–orbit coupling or phonons, as the bare bands' conductivity masses, averaged over each edge's carriers at 300 K", "program": "The DFT code and BoltzTraP2 26.3.1", "known_error": "We have no test on magnets, whose masses depend strongly on the functional and the U."}, "notes": ["A carrier's mass is the harmonic mean over directions.", "The distance to the next band is the least at one k-point, among the states within 0.1 eV of the edge.", "The moments are held in their order, which a real crystal may have lost at 300 K. Another order, even of nearly the same energy, can halve or double a heavy mass.", "Values are capped at 50 mₑ. A heavier mass is only rough, and the interpolation's noise can make it far too light.", "These masses can depend strongly on the U, and with the same U two codes differed by a quarter in one of our tests. Real carriers in such a crystal may hop as small polarons, which are left out.", "The remaining notes are on the crystal's structure and ground state.", "In our tests on oxides, the gap in r²SCAN with a U missed measured ones by 0.5 eV on average, and was about as often too wide as too narrow.", "r²SCAN+U can choose the wrong magnetic order, or give one to a crystal that really has none."], "caution": "The crystal's structure or ground state is in some doubt; see the notes after the results.", "values": {"electron_mass_mₑ": 0.62, "electron_masses_by_direction_mₑ": {"along a": 0.29, "along b": 0.87, "along c": 4.4}, "electron_density_of_states_mass_mₑ": 1.4, "effective_density_of_conduction_states_at_300_K_per_cm3": 3.9e+19, "distance_to_the_next_conduction_band_of_its_spin_eV": 1.06, "hole_mass_mₑ": 1.8, "hole_masses_by_direction_mₑ": {"along b": 0.67, "along c": 6.0, "along a": "over 50"}, "hole_density_of_states_mass_mₑ": 5.1, "effective_density_of_valence_states_at_300_K_per_cm3": 2.9e+20, "distance_to_the_next_valence_band_of_its_spin_eV": 0.67}, "structure": {"cell": {"a": 3.533, "b": 3.942, "c": 12.936}, "sites": [["Sr", "4i", 0, 0, 0.3504], ["Fe", "2a", 0, 0, 0], ["O", "2d", 0.5, 0, 0.5], ["O", "4i", 0, 0, 0.1571]], "relaxed_in": "r²SCAN+U (U = 2.5 eV on Fe)", "starting_structure": "a calculated one from the Materials Project"}, "ground_state": {"method": "r²SCAN+U", "program": "dft", "energy_above_hull_meV_per_atom": 6, "magnetic_order": "antiferromagnetic"}, "notes_on_the_results": {"notes": ["Holes: 0.67 mₑ along b, 6.00 along c and 75 along a, with a harmonic mean of 1.80. Their density-of-states mass, with all bands and valleys, is 5.14 mₑ. At the edge's own wavevector, the next band of its spin lies 1.12 eV lower. Among the states within 0.1 eV of the edge, that vertical distance falls to about 0.67 eV.", "The magnetic cell is twice as large as the crystal's primitive cell. That folds the bands, so the next band can be the same one, brought from another wavevector.", "The remaining notes are on the crystal's structure and ground state.", "The lowest calculated mixture of competing phases rests on the fitted energy of Fe, with which that metal's compounds are usually off by 0.1 eV for each of its atoms, and seldom by over 0.3. Alloys and other metal-rich compounds of Fe are left out in r²SCAN+U, and one of them might lower the mixture."]}, "run_times": {"this_property": ["r²SCAN+U single point with band energies, 5 runs (12 atoms, 240 k-points, spin-polarised): from 20 s (bands at 94 k-points) to 59 s (bands at 299 k-points) on 16 vCPUs, summing to 2.5 min.", "BoltzTraP2, band interpolation and Boltzmann transport (12 atoms, 4 bands, 609 irreducible k-points): 6 s on 4 vCPUs (AMD EPYC).", "Together these used 41 vCPU-minutes."]}}